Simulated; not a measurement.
{"material": "amorphous SiO₂/largely crystalline HfO₂ with an oxide layer of 75% Yb and 25% Ba", "family": "dipole layers between amorphous silica and largely crystalline hafnia", "design": {"dopant": "Ba", "codopant": "Yb", "share": 75}, "added_cations_1e14_per_cm2": {"Ba": 1.81, "Yb": 5.44}, "method": "Learned potentials made this structure. NEP89 quenched the two films, and PET-MAD relaxed them, and then, with every mass set to 25 u, melted the middle of the stack at 5000 K, held it at 3200 K for 4.5 ps, cooled it to 1400 K in 9 ps and then to 100 K, and relaxed it. r²SCAN in VASP at 420 eV (PAW, Γ point, dipole correction) then relaxed it for up to 12 steps, towards 0.12 eV/Å. Atoms tagged 0 stayed where the potentials put them, and those tagged 2 moved as one body. A threshold shift is the vacuum step of a blank, which is the same stack with a layer of HfO₂, less this stack's. The learned potential is poor for open 4f shells, so it melted Lu in place of Yb, and only the DFT relaxation tells the two apart. There Yb is trivalent, with its 4f electrons held in the core, so their levels are left out of the gap. Our DFT code has no PAW file of Eu, Gd or Yb with 4f in the core, so VASP calculated these cells. The undoped ones are our DFT code's.", "check_against_measurements": "This method missed its check: for six elements, differences between mean shifts were 0.32 V off, where 0.25 was allowed and predicting no change gives 0.44. That supports a large change's direction, and not its size. The other quantities are unchecked. No measured shift was compared for Ba. No measured shift was compared for Yb.", "limits": "There is no silicon channel, gate metal or fixed charge, and the layer was put at the interface by hand. The potentials have no explicit long-range electrostatics. PET-MAD's energies favour large dipoles more than r²SCAN's do, so it probably exaggerates differences between layers. The slab's free faces can set its gap. The melt's height is fixed by an assumed volume for each oxide, which the added thickness mostly repeats.", "note": "This is one small glass. Its step scatters from glass to glass by 0.6 to 1.2 V, depending on the layer, so only the mean of many is a prediction. A state's shares are of its weight inside VASP's PAW spheres, and another division would give other shares.", "zero_of_the_shifts": "The blank only adds HfO₂ to HfO₂, which should shift nothing, yet its vacuum step lies 0.26 ± 0.05 V from that of the stack with no layer, for an unknown cause. So the zero of these shifts is unsure by about that much, and those from the blank were mostly more negative than the measured ones.", "threshold_shift_of_all_cells_V": {"mean": -0.688, "standard_error": 0.084, "cells": 128, "mean_from_the_stack_with_no_layer": -0.423}, "r2SCAN": {"vacuum_step_hafnia_less_silica_eV": 1.731, "slab_gap_eV": 3.222, "highest_filled_state_shares": {"Si": 0.0, "O": 0.9, "Hf": 0.1, "Yb": 0.0, "Ba": 0.0}, "lowest_empty_state_shares": {"Si": 0.14, "O": 0.31, "Hf": 0.05, "Yb": 0.5, "Ba": 0.0}, "threshold_shift_V": -2.127, "largest_force_left_eV_per_angstrom": 0.084, "dopants": {"Ba": {"effective_coordination_number": 5.77, "oxygen_bond_angstrom": 2.676, "share_of_its_oxygens_on_Si": 0.57, "share_of_its_oxygens_on_Hf": 0.5}, "Yb": {"effective_coordination_number": 4.95, "oxygen_bond_angstrom": 2.182, "share_of_its_oxygens_on_Si": 0.32, "share_of_its_oxygens_on_Hf": 0.76}}, "Si_O_Si_bridges": 42, "oxygens_on_one_Si": 12, "O_O_bonds": 0}, "structure_from_the_learned_potentials": {"cell_angstrom": [10.5, 10.5, 30.0], "elements": "Si O O Si Si Si Si O O Si Si O Si O O O O O O Si O O Si O O O O Si O Si O Si O O O O O O Si O O O Si O Si O Si Si O Si O Si Si O O Si O O O O O O O Si O Si O O O O O O O O O O Hf O O O O O O Hf Hf O Hf Hf Hf Hf O Hf O O Hf Hf Hf O O O O O O Hf Hf O O O O O O O Hf O O Hf O O O O O Hf O Hf O O O O O O O Hf O Hf O Hf Hf O O O Hf O Hf Hf Yb O O O O O Yb O Ba O O Yb O Yb O O Yb Ba Yb", "tags": "1110011111001010100011011001101010001010101110000111001010011011011101011112112112111111121112112111212211211121221112212111221212211211211122111111111111111111111", "positions_angstrom": [[0.88, 9.546, 15.94], [4.316, 4.616, 10.689], [3.387, 7.998, 11.397], [3.596, 3.694, 6.533], [5.059, 10.08, 8.353], [6.847, 5.089, 13.221], [2.062, 2.834, 13.605], [10.276, 10.221, 12.208], [8.956, 1.955, 12.114], [1.948, 7.287, 11.655], [6.963, 6.134, 8.12], [6.933, 4.547, 8.411], [0.518, 9.815, 10.836], [4.485, 0.013, 5.142], [5.64, 4.044, 12.86], [4.47, 0.942, 7.657], [1.163, 1.135, 18.295], [0.477, 1.61, 7.8], [4.698, 9.013, 7.205], [1.615, 8.083, 6.992], [2.84, 3.953, 12.738], [10.236, 5.806, 9.26], [4.222, 6.594, 6.486], [10.436, 4.126, 11.32], [7.992, 3.799, 10.558], [10.227, 4.294, 7.142], [6.672, 10.283, 8.519], [4.42, 9.178, 11.177], [4.119, 0.088, 11.933], [5.058, 1.201, 6.139], [8.362, 4.375, 13.043], [3.952, 9.093, 5.741], [8.397, 8.273, 11.251], [4.401, 7.62, 5.205], [2.312, 8.982, 5.782], [0.42, 6.954, 6.919], [0.486, 2.98, 14.018], [8.428, 6.353, 7.418], [4.31, 3.346, 9.651], [5.656, 6.439, 7.228], [0.835, 8.23, 10.886], [4.059, 3.789, 8.08], [2.902, 1.037, 11.34], [3.372, 2.197, 10.328], [7.189, 3.261, 9.288], [4.502, 2.638, 5.689], [7.608, 0.792, 7.62], [0.862, 3.185, 7.617], [8.03, 2.126, 8.492], [7.021, 7.499, 11.04], [1.894, 0.088, 10.516], [0.76, 4.878, 10.12], [9.959, 5.845, 7.658], [2.048, 3.235, 6.517], [6.915, 6.328, 12.168], [10.395, 0.1, 8.054], [6.799, 6.957, 9.533], [1.39, 3.783, 9.044], [3.802, 5.15, 5.884], [4.32, 9.603, 9.639], [9.976, 10.335, 9.647], [8.996, 0.065, 7.191], [2.908, 2.59, 14.933], [4.188, 4.766, 12.342], [0.916, 9.347, 7.793], [8.995, 3.523, 11.773], [5.779, 2.621, 9.723], [5.963, 8.728, 11.463], [6.688, 1.162, 6.304], [1.823, 5.859, 10.844], [2.917, 7.122, 7.4], [4.189, 6.129, 13.15], [3.892, 7.628, 21.674], [1.128, 3.956, 20.404], [0.698, 8.29, 20.46], [6.73, 0.278, 24.858], [6.244, 6.634, 16.482], [5.77, 0.34, 15.743], [8.66, 6.054, 23.217], [9.566, 2.26, 19.728], [2.343, 6.84, 16.907], [9.924, 4.014, 22.476], [9.536, 5.997, 15.779], [7.682, 2.983, 18.946], [7.081, 5.957, 19.91], [3.596, 1.399, 17.496], [2.943, 0.89, 19.349], [4.438, 8.263, 19.922], [0.117, 2.374, 21.459], [5.258, 5.854, 23.727], [8.78, 7.023, 20.896], [5.602, 2.23, 21.72], [4.55, 5.372, 16.209], [3.57, 9.445, 23.685], [7.07, 10.076, 19.64], [10.276, 5.976, 21.921], [7.596, 7.632, 22.511], [3.795, 2.487, 20.578], [8.277, 10.248, 13.751], [8.41, 9.336, 17.986], [6.642, 4.855, 24.701], [0.498, 0.605, 15.568], [0.362, 7.555, 22.981], [5.49, 9.896, 23.667], [1.494, 7.865, 18.762], [6.499, 8.377, 20.653], [7.404, 2.72, 22.768], [6.333, 6.081, 21.905], [2.405, 9.226, 15.562], [2.185, 4.098, 17.925], [1.982, 2.517, 22.602], [8.791, 4.698, 19.556], [2.734, 0.589, 22.43], [6.056, 7.925, 23.837], [6.336, 4.092, 20.038], [9.812, 1.202, 13.928], [2.941, 6.706, 19.506], [6.375, 0.31, 22.05], [4.616, 4.141, 22.704], [6.513, 1.535, 19.909], [3.503, 6.586, 24.229], [2.854, 4.026, 21.744], [10.236, 3.377, 17.119], [9.81, 0.402, 18.623], [8.538, 9.311, 23.129], [9.882, 0.846, 22.573], [6.903, 5.414, 14.792], [8.895, 2.441, 24.807], [0.457, 9.231, 17.548], [1.831, 5.68, 22.195], [4.45, 1.332, 23.254], [0.164, 4.459, 18.703], [5.304, 6.559, 18.669], [8.172, 0.97, 23.688], [7.691, 6.591, 17.971], [10.219, 9.36, 21.898], [8.296, 4.097, 23.902], [9.071, 10.152, 20.318], [1.392, 0.876, 20.759], [3.839, 10.273, 20.865], [2.453, 7.713, 22.985], [1.449, 9.644, 22.733], [3.488, 5.593, 17.876], [9.219, 7.531, 17.005], [4.26, 9.869, 16.752], [2.99, 9.31, 18.68], [7.591, 8.024, 15.787], [2.054, 1.532, 12.613], [8.468, 1.99, 15.047], [10.18, 8.663, 15.35], [7.676, 10.27, 15.946], [7.23, 3.835, 17.198], [5.391, 2.789, 15.6], [8.165, 1.222, 17.822], [0.062, 6.441, 18.365], [8.76, 4.047, 15.74], [4.884, 7.963, 15.891], [3.198, 7.076, 14.91], [5.528, 9.56, 18.522], [1.64, 7.196, 13.221], [1.694, 2.362, 16.672], [9.528, 7.22, 13.488], [8.153, 10.304, 11.74]]}, "structure_after_r2SCAN": {"cell_angstrom": [10.5, 10.5, 30.0], "elements": "Si O O Si Si Si Si O O Si Si O Si O O O O O O Si O O Si O O O O Si O Si O Si O O O O O O Si O O O Si O Si O Si Si O Si O Si Si O O Si O O O O O O O Si O Si O O O O O O O O O O Hf O O O O O O Hf Hf O Hf Hf Hf Hf O Hf O O Hf Hf Hf O O O O O O Hf Hf O O O O O O O Hf O O Hf O O O O O Hf O Hf O O O O O O O Hf O Hf O Hf Hf O O O Hf O Hf Hf Yb O O O O O Yb O Ba O O Yb O Yb O O Yb Ba Yb", "tags": "1110011111001010100011011001101010001010101110000111001010011011011101011112112112111111121112112111212211211121221112212111221212211211211122111111111111111111111", "positions_angstrom": [[1.079, 9.41, 15.794], [4.387, 4.611, 10.635], [3.456, 7.975, 11.388], [3.596, 3.694, 6.533], [5.059, 10.08, 8.353], [6.932, 5.006, 13.164], [2.134, 2.834, 13.548], [10.412, 10.132, 12.171], [9.121, 1.872, 12.024], [2.018, 7.25, 11.603], [6.963, 6.134, 8.12], [6.933, 4.547, 8.411], [0.601, 9.762, 10.778], [4.485, 0.013, 5.142], [5.717, 3.967, 12.784], [4.47, 0.942, 7.657], [1.361, 0.913, 18.156], [0.477, 1.61, 7.8], [4.698, 9.013, 7.205], [1.615, 8.083, 6.992], [2.897, 3.939, 12.644], [10.247, 5.806, 9.255], [4.222, 6.594, 6.486], [10.496, 4.135, 11.31], [8.064, 3.746, 10.535], [10.227, 4.294, 7.142], [6.672, 10.283, 8.519], [4.481, 9.159, 11.196], [4.133, 0.073, 11.93], [5.058, 1.201, 6.139], [8.428, 4.25, 13.008], [3.952, 9.093, 5.741], [8.458, 8.235, 11.167], [4.401, 7.62, 5.205], [2.312, 8.982, 5.782], [0.42, 6.954, 6.919], [0.558, 2.958, 13.97], [8.428, 6.353, 7.418], [4.338, 3.33, 9.635], [5.656, 6.439, 7.228], [0.932, 8.186, 10.78], [4.059, 3.789, 8.08], [2.927, 1.015, 11.299], [3.408, 2.174, 10.293], [7.208, 3.264, 9.291], [4.502, 2.638, 5.689], [7.608, 0.792, 7.62], [0.862, 3.185, 7.617], [8.03, 2.126, 8.492], [7.073, 7.467, 11.022], [1.948, 0.074, 10.428], [0.794, 4.888, 10.109], [9.959, 5.845, 7.658], [2.048, 3.235, 6.517], [7.011, 6.247, 12.094], [10.395, 0.1, 8.054], [6.79, 6.964, 9.508], [1.39, 3.783, 9.044], [3.802, 5.15, 5.884], [4.374, 9.59, 9.654], [10.004, 10.314, 9.641], [8.996, 0.065, 7.191], [3.038, 2.566, 14.825], [4.278, 4.719, 12.292], [0.916, 9.347, 7.793], [9.088, 3.446, 11.738], [5.803, 2.598, 9.695], [6.022, 8.7, 11.46], [6.688, 1.162, 6.304], [1.91, 5.847, 10.754], [2.917, 7.122, 7.4], [4.318, 6.094, 13.061], [4.105, 7.383, 21.513], [1.326, 3.693, 20.261], [0.906, 8.204, 20.218], [6.93, -0.008, 24.69], [6.41, 6.52, 16.378], [5.996, 0.187, 15.622], [8.86, 5.768, 23.05], [9.764, 1.995, 19.618], [2.546, 6.639, 16.788], [10.124, 3.728, 22.309], [9.755, 5.862, 15.615], [7.921, 2.765, 18.801], [7.301, 5.75, 19.726], [3.793, 1.215, 17.361], [3.132, 0.647, 19.201], [4.656, 8.059, 19.788], [0.324, 2.097, 21.324], [5.458, 5.568, 23.56], [9.044, 6.798, 20.769], [5.785, 1.959, 21.612], [4.764, 5.213, 16.101], [3.771, 9.159, 23.518], [7.258, 9.888, 19.604], [10.464, 5.68, 21.796], [7.797, 7.346, 22.344], [3.998, 2.217, 20.435], [8.436, 10.158, 13.674], [8.675, 9.101, 17.882], [6.843, 4.569, 24.534], [0.774, 0.482, 15.393], [0.563, 7.269, 22.814], [5.69, 9.61, 23.5], [1.72, 7.681, 18.578], [6.71, 8.111, 20.498], [7.604, 2.434, 22.6], [6.561, 5.802, 21.726], [2.601, 9.055, 15.414], [2.418, 3.925, 17.826], [2.182, 2.231, 22.435], [9.025, 4.476, 19.413], [2.935, 0.303, 22.263], [6.256, 7.639, 23.67], [6.521, 3.946, 19.713], [10.038, 1.074, 13.839], [3.141, 6.527, 19.351], [6.576, 0.024, 21.883], [4.816, 3.855, 22.537], [6.751, 1.361, 19.82], [3.704, 6.3, 24.062], [3.048, 3.742, 21.586], [10.47, 3.228, 17.007], [10.017, 0.138, 18.549], [8.739, 9.025, 22.961], [10.083, 0.56, 22.405], [7.044, 5.342, 14.716], [9.095, 2.155, 24.64], [0.705, 9.055, 17.386], [2.031, 5.394, 22.028], [4.651, 1.046, 23.086], [0.396, 4.296, 18.587], [5.513, 6.419, 18.496], [8.372, 0.684, 23.521], [7.913, 6.366, 17.8], [10.414, 9.077, 21.754], [8.497, 3.811, 23.735], [9.225, 9.914, 20.222], [1.611, 0.62, 20.602], [4.058, 10.02, 20.705], [2.654, 7.427, 22.818], [1.649, 9.358, 22.566], [3.714, 5.411, 17.76], [9.41, 7.355, 16.896], [4.499, 9.705, 16.633], [3.234, 9.11, 18.501], [7.782, 7.877, 15.679], [2.055, 1.528, 12.546], [8.704, 1.806, 14.974], [10.321, 8.594, 15.219], [7.902, 10.13, 15.877], [7.509, 3.569, 17.028], [5.566, 2.632, 15.549], [8.392, 0.976, 17.731], [0.272, 6.265, 18.223], [9.027, 3.88, 15.598], [5.047, 7.821, 15.744], [3.334, 6.978, 14.831], [5.776, 9.392, 18.393], [1.703, 7.11, 13.153], [1.904, 2.197, 16.602], [9.567, 7.144, 13.429], [8.257, 10.263, 11.706]]}, "run_times": ["melt and quench of 2 cells with the learned potential PET-MAD, 64 runs (163 atoms): 3,443 to 9,035 s each on 4 vCPUs (AMD EPYC, Intel Xeon).", "r²SCAN relaxation in VASP, 128 runs (163 atoms): 1,469 to 5,126 s each on 16 vCPUs (AMD EPYC, Intel Xeon).", "HSE06 single point in VASP, 4 runs (163 atoms): 1,320 to 2,649 s each on 16 vCPUs (AMD EPYC, Intel Xeon)."]}